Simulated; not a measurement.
{"formula": "Ti2BiS", "space_group": "R-3m", "property": "electric field gradients and quadrupole couplings", "method": {"name": "r²SCAN", "program": "dft", "known_error": "In our tests on 74 crystals, 83 quadrupole couplings of various elements lay typically 10% from the measured ones, and within 25% four times in five, though small ones can be far off."}, "notes": ["The gradients are for atoms at rest. Vzz is the tensor's principal value of largest size. A coupling is the size of eQVzz/h, for the isotope's tabulated quadrupole moment Q (Stone, IAEA, INDC(NDS)-0833, 2021, and for Bi arXiv:2503.19488). The gradients are calculated with harder PAW data than usual, which can change the gradients at elements other than Bi by about a tenth.", "Spin–orbit coupling is left out, which can move the gradients at and beside Bi. In our tests it moved some heavy elements' by next to nothing, and Bi's in Bi₂Se₃ by over half."], "caution": "Some of these results are doubtful; see the notes after them.", "values": {"sites": {"Ti": {"Vzz_1e21_V_per_m2": -0.4, "asymmetry": 0.0, "isotope": "49Ti", "quadrupole_coupling_size_MHz": 2.38, "highest_NQR_line_MHz": 0.51}, "Bi": {"Vzz_1e21_V_per_m2": -31.1, "asymmetry": 0.0, "Vzz_axis": "along c", "isotope": "209Bi", "quadrupole_coupling_size_MHz": 317, "highest_NQR_line_MHz": 52.9}, "S": {"Vzz_1e21_V_per_m2": -0.96, "asymmetry": 0.0, "isotope": "33S", "quadrupole_coupling_size_MHz": 1.61, "highest_NQR_line_MHz": 0.805}}}, "structure": {"cell": {"a": 3.654, "c": 19.441}, "sites": [["Ti", "6c", 0, 0, 0.2256], ["Bi", "3a", 0, 0, 0], ["S", "3b", 0, 0, 0.5]], "relaxed_in": "r²SCAN", "starting_structure": "a calculated one from the Alexandria database"}, "ground_state": {"method": "r²SCAN", "program": "dft", "energy_above_hull_meV_per_atom": 97, "magnetic_order": "none"}, "notes_on_the_results": {"notes": ["By Löwdin's projections, Bi's p orbital along the axis of Vzz holds 1.36 electrons, and the two across it 1.19 each on average. These counts move charge from anions to cations, so they compare only between sites with like neighbours, and to about 0.03 electron. In our tests an imbalance of under 0.2 electron followed the gradient poorly.", "At Ti and S, a coarser mesh of k-points may change the gradient by up to a quarter, or by 0.04 × 10²¹ V/m² where it is small."]}, "run_times": {"this_property": ["r²SCAN single point with electric field gradients (4 atoms, 16,384 k-points, 800 eV cutoff): 29 s on 16 vCPUs (AMD EPYC).", "r²SCAN single point with electric field gradients (4 atoms, 5,324 k-points, 800 eV cutoff): 62 s on 4 vCPUs (Intel Xeon).", "r²SCAN single point (4 atoms, 2,916 k-points): 26 s on 4 vCPUs (Intel Xeon).", "Together these used 14 vCPU-minutes."]}}